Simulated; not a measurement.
{"formula": "Sb2Se3", "space_group": "Pnma", "property": "electric field gradients and quadrupole couplings", "method": {"name": "r²SCAN+rVV10", "program": "dft", "known_error": "In our tests on 74 crystals, 83 quadrupole couplings of various elements lay typically 10% from the measured ones, and within 25% four times in five, though small ones can be far off."}, "notes": ["The gradients are for atoms at rest. Vzz is the tensor's principal value of largest size. A coupling is the size of eQVzz/h, for the isotope's tabulated quadrupole moment Q (Stone, IAEA, INDC(NDS)-0833, 2021). A site's number counts its element's sites in the structure's order.", "Spin–orbit coupling is left out, which can move the gradients at and beside Sb. In our tests it moved some heavy elements' by next to nothing, and Bi's in Bi₂Se₃ by over half.", "The remaining notes are on the crystal's structure and ground state.", "A crystal with this formula and space group has been made, but this one began from another, predicted structure, and needn't have the same arrangement of atoms.", "Without spin–orbit coupling, a narrow gap in r²SCAN+rVV10 of a compound of Sb, Te, Hg or Tl can be too wide as well as too narrow."], "caution": "The crystal's structure or ground state is in some doubt; see the notes after the results.", "values": {"sites": {"Sb1": {"Vzz_1e21_V_per_m2": -19.0, "asymmetry": 0.02, "Vzz_axis": "at 50° to its shortest bond (to Se)", "isotope": "121Sb", "quadrupole_coupling_size_MHz": 250, "highest_NQR_line_MHz": 75.0}, "Sb2": {"Vzz_1e21_V_per_m2": -20.5, "asymmetry": 0.07, "Vzz_axis": "at 47° to its shortest bond (to Se)", "isotope": "121Sb", "quadrupole_coupling_size_MHz": 269, "highest_NQR_line_MHz": 80.6}, "Se1": {"Vzz_1e21_V_per_m2": -33.2, "asymmetry": 0.23}, "Se2": {"Vzz_1e21_V_per_m2": -33.1, "asymmetry": 0.19}, "Se3": {"Vzz_1e21_V_per_m2": -39.9, "asymmetry": 0.19}}}, "structure": {"cell": {"a": 12.557, "b": 3.818, "c": 12.446}, "sites": [["Sb", "4c", 0.034, 0.25, 0.2383], ["Sb", "4c", 0.2453, 0.25, 0.442], ["Se", "4c", -0.015, 0.25, 0.6163], ["Se", "4c", 0.1109, 0.25, 0.961], ["Se", "4c", 0.2404, 0.25, 0.2336]], "relaxed_in": "r²SCAN+rVV10", "starting_structure": "a calculated one from the Materials Project"}, "ground_state": {"method": "r²SCAN+rVV10", "program": "dft", "energy_above_hull_meV_per_atom": 67, "magnetic_order": "none"}, "notes_on_the_results": {"notes": ["By Löwdin's projections, Sb1's p orbital along the axis of Vzz holds 1.00 electrons, and the two across it 0.79 each on average; Sb2's p orbital along the axis of Vzz holds 1.00 electrons, and the two across it 0.78 each on average. These counts move charge from anions to cations, so they compare only between sites with like neighbours, and to about 0.03 electron. In our tests such counts followed large changes of a gradient, but not always those of about 10%.", "The remaining notes are on the crystal's structure and ground state.", "The crystal's relaxation moved far from the starting structure.", "The crystal lies 67 meV per atom above another structure of this formula, a measured one (COD 1537807) in space group Pnma too but with its atoms arranged differently."]}, "run_times": {"this_property": ["r²SCAN+rVV10 single point with electric field gradients (20 atoms, 90 k-points): 19 s on 16 vCPUs (AMD EPYC).", "r²SCAN+rVV10 single point (20 atoms, 90 k-points): 30 s on 16 vCPUs (AMD EPYC).", "Together these used 13 vCPU-minutes."]}}